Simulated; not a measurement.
{"formula": "SrMgCo2Ge2", "space_group": "P-3m1", "property": "Bader charges", "method": {"name": "r²SCAN, with Bader's analysis of the density", "program": "our DFT code", "known_error": "In our tests on over 100 crystals, our DFT code's and VASP's mean charges of an element differed by 0.01 e in the median, and by about 0.3 e at most, in perchlorates, where our DFT code's match a calculation with all the electrons."}, "notes": ["A Bader charge is not an oxidation state: in a salt it's usually smaller, and in an alloy it also counts how the atoms share the space.", "Our own script averages the atoms' charges, and gives any maximum of the density on a bond between two like atoms of a non-metal or metalloid to those atoms.", "Electrons between the atoms, as in an electride, count as an atom's unless the density has a maximum there.", "The remaining notes are on the crystal's structure and ground state.", "r²SCAN puts the magnetic metals Cr, Fe and Co too low in energy beside many of their compounds, so one that has been made can seem unstable, most of all where that element is among its competing phases.", "r²SCAN can give a metal moments that are too large, or that the real one lacks, and can choose the wrong order."], "caution": "The crystal's structure or ground state is in some doubt; see the notes after the results.", "structure": {"cell": {"a": 4.181, "c": 7.297}, "sites": [["Sr", "1a", 0, 0, 0], ["Mg", "1b", 0, 0, 0.5], ["Co", "2d", "1/3", "2/3", 0.3688], ["Ge", "2d", "1/3", "2/3", 0.7019]], "relaxed_in": "r²SCAN", "starting_structure": "a calculated one from the Alexandria database"}, "values": {"mean_charges_e": {"Sr": 1.38, "Mg": 1.6, "Co": -0.52, "Ge": -0.96}, "mean_basin_volumes_Å3": {"Sr": 19.9, "Mg": 5.2, "Co": 17.4, "Ge": 25.2}}, "ground_state": {"method": "r²SCAN", "program": "our DFT code", "energy_above_hull_meV_per_atom": 67, "magnetic_order": "antiferromagnetic"}, "notes_on_the_results": {"notes": ["The remaining notes are on the crystal's structure and ground state.", "In its magnetic order, a distortion strains the crystal by up to 0.4% and shifts atoms by up to 0.02 Å, which is averaged out in the structure that is given."]}, "run_times": {"this_property": ["Our DFT code, r²SCAN single point with Bader charges (12 atoms, 576 k-points, spin-polarised): 62 s on 16 vCPUs (AMD EPYC)."]}}